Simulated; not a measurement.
{"material": "amorphous Al₆₉Si₃₁ oxide", "family": "optical oxide films and glasses", "design": {"base": "Al", "second": "Si", "second_percent": 31, "third": null, "third_percent": 0, "fourth": null, "fourth_percent": 0}, "nominal_atomic_percent": {"Al": 25.99, "O": 62.34, "Si": 11.68}, "method": "One cell of this glass, which learned potentials quenched from the melt and DFT then relaxed. One cell's values scatter about the glass's. Springs kept the hot anions from pairing. So fast a quench leaves more disorder than a real glass has, and the composition may really crystallise or unmix. VASP then calculated the cells in r²SCAN+rVV10 at one k-point, without spin. A cell counts as relaxed if no force is over 0.15 eV/Å. A learned potential proposes how the ions follow a strain or a field, and directions in which it slides are pinned. That can leave one cell's modulus a fifth too high. The moduli are Voigt's averages, an upper bound. Neighbours are counted within 1.32 times the cation's usual distance to its three nearest anions, and their means are over the cations. The mean bond length averages each kind of bond's median. The formation energy is from the elements' crystals and molecules, whose runs had their own cutoff and k-meshes, with no correction. The electrons' responses are plain r²SCAN's. The spectrum is of independent electrons on a finer mesh, with the empty bands raised by HSE06's shift. Tauc's line is fitted where α is 30,000 to 200,000 per cm, and no gap is given where it ends well below the cells' lowest transitions. The index is at 633 nm, from ε∞ in a finite field, with that spectrum's dispersion.", "check_against_measurements": {"summary": "Against measurements on dense films and bulk glasses of oxides and oxynitrides, this method's mean error, and its root-mean-square error in a change, were: density 1% low and 5% (45 cases); Young's modulus 18% low and 21% (29 cases); index 1% high and 3% (34 cases); dielectric constant κ 3% low and 37% (76 cases); Tauc gap 13% low and 23% (31 cases, and 1 with no value). Over amorphous materials of all sorts, they were 1% high and 2% for 50 bond lengths, and 1% high and 13% for 53 coordination numbers. No formation energy or thermal conductivity was compared.", "properties": {"density": {"bar": "met", "least_change_taken_as_resolved": "12%"}, "Young's modulus": {"bar": "missed, with an error in a change of 21% (23% among films), against a bar of 11% and 64% for predicting no change", "least_change_taken_as_resolved": "26%"}, "refractive index": {"bar": "missed, with an error in a change of 4.1% among films, against a bar of 3.5% and 19% for predicting no change", "least_change_taken_as_resolved": "7%"}, "dielectric constant κ": {"bar": "missed, with an error in a change of 37% (45% among films), against a bar of 15% and 90% for predicting no change", "least_change_taken_as_resolved": "57%"}, "Tauc gap": {"bar": "missed, with an error in a change of 23%, against a bar of 9% and 39% for predicting no change", "least_change_taken_as_resolved": "26%"}, "mean bond length": {"bar": "missed, with an error in a change of 2.7% among films, against a bar of 2% and 22% for predicting no change", "least_change_taken_as_resolved": "4%"}, "mean coordination number": {"bar": "missed, with an error in a change of 13% (15% among films), against a bar of 10% and 69% for predicting no change", "least_change_taken_as_resolved": "17%"}}}, "atoms_in_the_cell": {"Al": 26, "O": 61, "Si": 11}, "density_g_per_cm3": 2.855, "youngs_modulus_gpa": 104.571, "mean_coordination": 4.378, "mean_bond_length_angstrom": 1.754, "formation_energy_ev_per_atom": -3.105, "bulk_modulus_gpa": 81.35, "shear_modulus_gpa": 40.665, "failures": [], "structure_from_the_learned_potential": {"cubic_cell_side_angstrom": 10.507, "positions_angstrom": {"Al": [[3.671, 5.813, 0.954], [6.74, 7.083, 0.083], [7.485, 1.168, 5.75], [1.672, 9.919, 8.432], [3.81, 5.3, 7.024], [6.988, 9.272, 7.304], [2.568, 10.028, 3.562], [3.38, 4.635, 4.31], [6.216, 4.112, 6.475], [4.075, 8.465, 7.703], [0.447, 1.047, 5.725], [9.738, 8.099, 9.792], [9.772, 1.812, 1.761], [8.107, 5.622, 8.735], [9.092, 4.9, 6.195], [1.852, 3.076, 0.003], [1.194, 5.283, 2.155], [10.109, 3.221, 9.092], [5.868, 10.239, 9.825], [8.739, 4.637, 1.007], [3.463, 1.592, 4.924], [4.118, 3.162, 2.089], [1.387, 4.074, 7.217], [4.992, 8.655, 1.531], [7.606, 9.991, 1.557], [5.216, 6.863, 5.209]], "O": [[4.261, 0.248, 4.036], [8.234, 7.275, 9.3], [6.897, 0.784, 0.467], [3.159, 2.13, 0.851], [0.727, 0.365, 7.303], [6.225, 9.385, 2.628], [5.725, 2.603, 1.933], [5.334, 8.661, 5.057], [9.405, 8.173, 1.048], [4.979, 4.928, 5.503], [6.898, 6.481, 4.874], [5.035, 4.234, 7.938], [4.146, 1.971, 6.468], [9.961, 5.591, 1.969], [3.594, 2.885, 3.803], [3.569, 10.116, 7.317], [9.187, 0.72, 6.211], [2.306, 5.581, 8.062], [6.583, 3.166, 9.942], [6.729, 8.881, 0.342], [8.804, 7.618, 3.535], [4.399, 10.054, 0.516], [3.101, 6.891, 10.191], [6.151, 0.258, 6.685], [6.452, 5.663, 9.523], [0.162, 2.649, 0.45], [2.347, 8.241, 8.248], [9.371, 4.201, 4.641], [9.404, 1.719, 8.699], [1.946, 4.639, 0.761], [3.55, 6.534, 4.413], [7.595, 5.024, 7.187], [7.12, 2.795, 5.982], [0.756, 2.804, 5.748], [3.73, 8.6, 2.741], [3.892, 4.868, 2.504], [8.262, 2.977, 1.446], [8.093, 10.075, 8.351], [2.644, 4.43, 6.01], [4.476, 6.957, 6.918], [9.392, 6.578, 5.906], [7.878, 8.651, 5.974], [1.387, 4.483, 3.706], [2.212, 0.328, 9.789], [0.448, 6.887, 9.52], [10.153, 4.371, 7.514], [5.122, 1.055, 8.911], [1.432, 3.168, 8.788], [2.16, 0.067, 1.966], [1.785, 8.589, 4.235], [9.04, 4.54, 9.804], [10.393, 9.539, 8.983], [1.906, 0.703, 4.77], [2.053, 6.76, 2.235], [9.058, 0.28, 1.901], [5.186, 6.983, 1.04], [4.349, 4.394, 0.036], [6.932, 0.455, 4.287], [7.77, 6.158, 1.347], [5.649, 8.868, 8.479], [10.485, 2.253, 3.293]], "Si": [[0.232, 3.462, 4.313], [9.029, 7.017, 2.082], [1.974, 6.821, 9.087], [4.728, 0.794, 7.389], [9.553, 0.279, 8.009], [6.816, 2.364, 0.828], [2.982, 0.445, 0.663], [8.241, 7.349, 5.102], [5.716, 9.93, 4.128], [5.526, 4.307, 9.504], [2.713, 7.554, 3.463]]}}, "structure_relaxed_by_dft": {"cubic_cell_side_angstrom": 10.493, "positions_angstrom": {"Al": [[3.669, 5.806, 0.952], [6.722, 7.071, 0.08], [7.48, 1.165, 5.745], [1.684, 9.905, 8.41], [3.807, 5.283, 7.013], [6.98, 9.262, 7.311], [2.564, 10.012, 3.561], [3.381, 4.631, 4.3], [6.217, 4.114, 6.456], [4.067, 8.448, 7.68], [0.445, 1.043, 5.719], [9.719, 8.095, 9.772], [9.768, 1.806, 1.748], [8.091, 5.616, 8.727], [9.097, 4.919, 6.187], [1.858, 3.069, 10.489], [1.193, 5.274, 2.147], [10.097, 3.225, 9.083], [5.846, 10.226, 9.821], [8.727, 4.624, 1.013], [3.451, 1.596, 4.917], [4.112, 3.162, 2.084], [1.391, 4.059, 7.208], [4.99, 8.637, 1.533], [7.602, 9.962, 1.55], [5.208, 6.85, 5.204]], "O": [[4.258, 0.251, 4.037], [8.211, 7.27, 9.282], [6.886, 0.772, 0.467], [3.157, 2.125, 0.856], [0.734, 0.369, 7.294], [6.221, 9.357, 2.633], [5.716, 2.595, 1.934], [5.312, 8.647, 5.069], [9.38, 8.167, 1.038], [4.974, 4.923, 5.491], [6.889, 6.476, 4.849], [5.038, 4.218, 7.918], [4.129, 1.974, 6.463], [9.947, 5.586, 1.969], [3.584, 2.882, 3.792], [3.555, 10.103, 7.314], [9.178, 0.719, 6.201], [2.311, 5.562, 8.059], [6.578, 3.15, 9.924], [6.701, 8.863, 0.347], [8.785, 7.629, 3.523], [4.391, 10.041, 0.533], [3.092, 6.888, 10.183], [6.144, 0.263, 6.69], [6.438, 5.648, 9.51], [0.167, 2.651, 0.445], [2.342, 8.222, 8.224], [9.363, 4.208, 4.638], [9.388, 1.727, 8.688], [1.948, 4.63, 0.756], [3.549, 6.524, 4.405], [7.591, 5.032, 7.169], [7.1, 2.79, 5.956], [0.757, 2.801, 5.742], [3.724, 8.594, 2.743], [3.896, 4.867, 2.5], [8.255, 2.964, 1.443], [8.091, 10.055, 8.355], [2.638, 4.423, 5.996], [4.481, 6.936, 6.916], [9.398, 6.591, 5.883], [7.852, 8.643, 5.973], [1.392, 4.484, 3.701], [2.212, 0.327, 9.774], [0.44, 6.875, 9.508], [10.147, 4.376, 7.506], [5.104, 1.061, 8.912], [1.437, 3.153, 8.773], [2.14, 0.065, 1.968], [1.775, 8.577, 4.238], [9.021, 4.535, 9.793], [10.393, 9.529, 8.975], [1.904, 0.702, 4.764], [2.05, 6.754, 2.226], [9.055, 0.273, 1.872], [5.175, 6.964, 1.041], [4.338, 4.381, 0.035], [6.932, 0.441, 4.287], [7.755, 6.148, 1.342], [5.633, 8.859, 8.473], [10.471, 2.259, 3.278]], "Si": [[0.236, 3.461, 4.305], [9.013, 7.009, 2.077], [1.968, 6.81, 9.072], [4.716, 0.8, 7.385], [9.55, 0.28, 8.008], [6.811, 2.352, 0.831], [2.972, 0.442, 0.667], [8.231, 7.353, 5.086], [5.709, 9.909, 4.13], [5.517, 4.29, 9.488], [2.704, 7.542, 3.461]]}}, "run_times": ["melt and quench on the learned potential PET-MAD-S 1.6, 6 runs (98 to 101 atoms): 2,888 to 3,543 s each on 4 vCPUs (Intel Xeon).", "r²SCAN+rVV10 relaxation in VASP, 6 runs (98 to 101 atoms): 196 to 472 s each on 16 vCPUs (AMD EPYC, Intel Xeon).", "r²SCAN response to a field in VASP, 4 runs (98 to 101 atoms): 432 to 685 s each on 16 vCPUs (AMD EPYC, Intel Xeon).", "r²SCAN+rVV10 force constants in VASP, 4 runs (98 to 101 atoms): 333 to 536 s each on 16 vCPUs (AMD EPYC, Intel Xeon).", "r²SCAN+rVV10 elastic constants in VASP, 5 runs (98 to 101 atoms): 475 to 720 s each on 16 vCPUs (AMD EPYC, Intel Xeon).", "HSE06 levels in VASP, 4 runs (98 to 101 atoms): 95 to 150 s each on 16 vCPUs (AMD EPYC, Intel Xeon).", "r²SCAN optical spectrum in VASP, 4 runs (98 to 101 atoms): 277 to 398 s each on 16 vCPUs (Intel Xeon).", "r²SCAN response to a field in VASP (again, by damped steps, as the Born charges had missed their sum rule) (101 atoms): 939 s on 16 vCPUs (Intel Xeon).", "r²SCAN+rVV10 elastic constants in VASP, with no result: 821 s on 16 vCPUs (AMD EPYC)."]}